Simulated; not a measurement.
{"formula": "LaCF", "space_group": "C2/m", "property": "Bader charges", "method": {"name": "r²SCAN, with Bader's analysis of the density", "program": "our DFT code", "known_error": "In our tests on over 100 crystals, our DFT code's and VASP's mean charges of an element differed by 0.01 e in the median, and by about 0.3 e at most, in perchlorates, where our DFT code's match a calculation with all the electrons."}, "notes": ["A Bader charge is not an oxidation state: in a salt it's usually smaller, and in an alloy it also counts how the atoms share the space.", "Our own script averages the atoms' charges, and gives any maximum of the density on a bond between two like atoms of a non-metal or metalloid to those atoms.", "Electrons between the atoms, as in an electride, count as an atom's unless the density has a maximum there."], "values": {"mean_charges_e": {"La": 1.94, "C": -1.09, "F": -0.85}, "mean_basin_volumes_Å3": {"La": 20.2, "C": 15.2, "F": 14.3}}, "structure": {"cell": {"a": 7.171, "b": 4.001, "c": 6.983, "beta": 96.69}, "sites": [["La", "4i", 0.1508, 0, 0.2327], ["C", "4i", 0.4299, 0, 0.0545], ["F", "4i", 0.1823, 0, 0.6037]], "relaxed_in": "r²SCAN", "starting_structure": "a calculated one from the Open Quantum Materials Database"}, "ground_state": {"method": "r²SCAN", "program": "our DFT code", "energy_above_hull_meV_per_atom": 0, "magnetic_order": "none"}, "run_times": {"this_property": ["Our DFT code, r²SCAN single point with Bader charges (6 atoms, 864 k-points): 24 s on 4 vCPUs (AMD EPYC)."]}}